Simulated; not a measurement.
{"formula": "Mg2Cd3Se5", "space_group": "I-4m2", "property": "point defect", "of": {"defect": "Se vacancy", "site": ["Se", "2c", 0, 0.5, 0.25]}, "method": {"name": "DD-RSH-CAM supercell at one k-point, with the atoms held where r²SCAN+rVV10 left them after a search in PBEsol, and corrected for its size", "program": "VASP 6.6.1, with our DFT code for the band gap and the permittivities, and pydefect 0.10.1 for the correction", "known_error": "Seven anion vacancies' levels were 0.2 eV from measured ones on average."}, "notes": ["Charges from +2 to −2 were calculated, in a supercell of 50 atoms whose images lie 9.6 Å apart. There, at one mean-value k-point, away from Γ, VASP relaxed 15 defect structures with PBEsol, and then, with r²SCAN+rVV10, the best at each charge that the defect held. A relaxation stops, often at its first step in the second functional, once it is predicted to gain under 4 meV more in the first or 8 meV in the second, and that gain is counted. One that runs out of steps may have up to 50 meV left. The size correction (after Kumagai and Oba) uses a static permittivity of 8.2 to 8.4 by axis. Of three sites it is on the one that is lowest at a charge of +2, by 0.26 and 0.32 eV in PBEsol. Its other charges were started only there, and on another site its levels may differ.", "The remaining notes are on the crystal's structure and ground state.", "The gap in r²SCAN+rVV10 is typically 20 to 30% too narrow, by our tests."], "values": {"host_band_gap_eV": 2.92, "stable_charges": [2, 0], "transition_levels": [{"charges": "+2/0", "above_valence_band_eV": 1.79, "below_conduction_band_eV": 1.13}]}, "structure": {"cell": {"a": 4.272, "c": 30.034}, "sites": [["Mg", "4e", 0, 0, 0.4008], ["Cd", "2a", 0, 0, 0], ["Cd", "4e", 0, 0, 0.1984], ["Se", "2c", 0, 0.5, 0.25], ["Se", "4f", 0, 0.5, 0.0518], ["Se", "4f", 0, 0.5, 0.6466]], "relaxed_in": "r²SCAN+rVV10", "starting_structure": "a calculated one, made by putting other elements into a structure from the Materials Project or the Crystallography Open Database and relaxing it with the learned potential PET-OMat"}, "ground_state": {"method": "r²SCAN+rVV10", "program": "our DFT code", "energy_above_hull_meV_per_atom": 12, "magnetic_order": "none"}, "notes_on_the_results": {"notes": ["VASP then ran DD-RSH-CAM on six of the defect's structures and on the perfect cell, with the atoms held. Those are the states that were stable in r²SCAN or might become so, and the hybrid hasn't tested any other charge. The valence-band top is the perfect cell's highest level, moved by r²SCAN's step from its k-point to the true top, and the gap of 2.9 eV is DD-RSH-CAM's by our DFT code. DD-RSH-CAM's share of exact exchange falls from 100% at short range to 18% at long range, which is the inverse of the crystal's electronic permittivity, and is half way between at 0.4 Å.", "As the Fermi level rises through the gap, the defect's charge goes from +2 to 0. (+2/0) lies 1.79 eV above the valence-band top and 1.13 eV below the conduction-band bottom. It takes more than one electron at once (negative U), and there the charge +1 lies 0.41 eV higher. No negative state was found to be stable in the gap (though the crossing (0/−1) lies only 0.21 eV inside the conduction band).", "Counting from the valence-band top, the study from r²SCAN+rVV10's energies, in HSE06's gap of 2.3 eV, has (+2/0) at 1.05 eV. That puts (+2/0) 1.21 eV below HSE06's conduction-band bottom.", "At a charge of +2, its 4 nearest Cd (at first 2.64 Å away) move about 0.65 Å outwards. At a charge of 0, its 4 nearest Cd (at first 2.64 Å away) move by up to 0.5 Å outwards and 0.7 Å inwards."]}, "run_times": {"this_property": ["Our DFT code, r²SCAN DFPT permittivity and Born charges with their ground state (10 atoms, 81 k-points, further k-points of its own for the field's response): 44 s on 16 vCPUs (AMD EPYC).", "Our DFT code, RPA@r²SCAN dielectric matrix at one q-point with its ground state (10 atoms, 9 k-points, 1,143 empty bands, 150 eV screening cutoff): 61 s on 16 vCPUs (AMD EPYC).", "Our DFT code, DD-RSH-CAM single point (10 atoms, 49 k-points): 64 s on 16 vCPUs (AMD EPYC).", "Our DFT code, r²SCAN single point, 2 runs (10 atoms): 13 s (49 k-points) and 19 s (144 k-points) on 4 vCPUs (AMD EPYC).", "Our DFT code, r²SCAN single point with band energies, 2 runs (10 atoms, 49 k-points): 12 s (bands at 3 k-points) and 20 s (bands at 33 k-points) on 4 vCPUs (AMD EPYC).", "Our DFT code, HSE06 single point (10 atoms, 49 k-points): 53 s on 16 vCPUs (AMD EPYC).", "Our DFT code, r²SCAN single point with band energies (10 atoms, 81 k-points, bands at 4 k-points): 10 s on 4 vCPUs (Intel Xeon 6975P-C).", "Our DFT code, r²SCAN DFPT Γ-point phonons, permittivity and Born charges with their ground state (10 atoms, 81 k-points, further k-points of its own for the field's response): 3.2 min on 4 vCPUs (Intel Xeon 6975P-C).", "pydefect, finite-size charge corrections, 24 runs: 2 to 4 s each on 4 vCPUs, summing to 63 s.", "Its runs, timed or not, include those on the perfect crystal, and the semilocal search for the defect's structures."]}}